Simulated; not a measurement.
{"formula": "MgPdSn", "space_group": "P-62m", "property": "Bader charges", "method": {"name": "r²SCAN, with Bader's analysis of the density", "program": "our DFT code", "known_error": "In our tests on over 100 crystals, our DFT code's and VASP's mean charges of an element differed by 0.01 e in the median, and by about 0.3 e at most, in perchlorates, where our DFT code's match a calculation with all the electrons."}, "notes": ["Sites are numbered by element in the order of the structure's list, and are given only where an element's atoms differ by 0.05 e or more.", "A Bader charge is not an oxidation state: in a salt it's usually smaller, and in an alloy it also counts how the atoms share the space.", "Our own script averages the atoms' charges, and gives any maximum of the density on a bond between two like atoms of a non-metal or metalloid to those atoms.", "Electrons between the atoms, as in an electride, count as an atom's unless the density has a maximum there.", "The values leave out spin–orbit coupling."], "values": {"mean_charges_e": {"Mg": 1.6, "Pd": -1.34, "Sn": -0.26}, "charges_of_unlike_sites_e": {"Pd1": -1.13, "Pd2": -1.44}, "mean_basin_volumes_Å3": {"Mg": 6.2, "Pd": 25.3, "Sn": 25.1}}, "structure": {"cell": {"a": 7.634, "c": 3.367}, "sites": [["Mg", "3f", 0.3814, 0, 0], ["Pd", "1a", 0, 0, 0], ["Pd", "2d", "1/3", "2/3", 0.5], ["Sn", "3g", 0.7137, 0, 0.5]], "relaxed_in": "r²SCAN", "starting_structure": "a calculated one from the Alexandria database"}, "ground_state": {"method": "r²SCAN", "program": "our DFT code", "energy_above_hull_meV_per_atom": 31, "magnetic_order": "none"}, "notes_on_the_results": {"notes": ["The remaining notes are on the crystal's structure and ground state.", "The crystal lies 31 meV per atom above another structure of this formula, one from OQMD in space group F-43m."]}, "run_times": {"this_property": ["Our DFT code, r²SCAN single point with Bader charges (9 atoms, 735 k-points): 49 s on 4 vCPUs (Intel Xeon)."]}}